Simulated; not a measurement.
{"formula": "BaFe2O(BO3)2", "space_group": "R32", "property": "magnetic ground state among collinear orders", "method": {"name": "r²SCAN+U (U = 2.5 eV on Fe)", "program": "dft", "known_error": "On oxides and halides with a U in our tests, it told rightly whether a magnet has a net moment or is an antiferromagnet in 158 of 184, missed measured ordered moments by 0.3 μB on average, and gave an order to 10 of 11 that really have none. Its competing phases and elements may have used one too. Put on one zero, their energies agreed within 0.13 meV per atom in nine of ten, but about one magnetic run in fifty ended in another state."}, "notes": ["The moments are spins alone, and a site's is that within a sphere whose radius is about 0.4 of its atom's shortest bond.", "A label such as O2 counts that element's sites, in the structure's order.", "In our tests on oxides, the gap in r²SCAN with a U missed measured ones by 0.5 eV on average, and was about as often too wide as too narrow."], "caution": "Some of these results are doubtful; see the notes after them.", "structure": {"cell": {"a": 5.148, "c": 25.485}, "sites": [["Ba", "3a", 0, 0, 0], ["Fe", "6c", 0, 0, 0.4303], ["B", "6c", 0, 0, 0.2658], ["O", "3b", 0, 0, 0.5], ["O", "18f", 0.0405, 0.4388, 0.9348]], "relaxed_in": "r²SCAN+U (U = 2.5 eV on Fe)", "starting_structure": "a calculated one from the Alexandria database"}, "values": {"magnetic_order": "antiferromagnetic", "kind_of_order_is_decided_in_this_method": true, "net_moment_μB_per_formula_unit": 0.0, "site_moments_μB": {"Fe": [3.68, -3.68], "O2": [0.09, -0.09]}, "list_of_orders": [{"order": "the ground state's order (spins opposed in all of the Fe–Fe pairs at 3.61 Å, 2/3 at 5.14 Å and 2/3 at 5.79 Å)", "energy_meV_per_magnetic_atom": -157}, {"order": "spins opposed in all of the Fe–Fe pairs at 3.61 Å, 2/3 at 5.14 Å and 1/3 at 5.79 Å", "energy_meV_per_magnetic_atom": -157}, {"order": "spins opposed in all of the Fe–Fe pairs at 3.61 Å, none at 5.14 Å and all at 5.79 Å", "energy_meV_per_magnetic_atom": -149}, {"order": "spins opposed in all of the Fe–Fe pairs at 3.61 Å, none at 5.14 Å and none at 5.79 Å", "energy_meV_per_magnetic_atom": -149}, {"order": "parallel spins", "energy_meV_per_magnetic_atom": 0}]}, "ground_state": {"method": "r²SCAN+U", "program": "dft", "energy_above_hull_meV_per_atom": 61}, "notes_on_the_results": {"notes": ["By their coarse meshes of k-points, the list's energies can be several meV off.", "Spins are opposed in all of the Fe–Fe pairs at 3.55 Å and in 2/3 at 5.15 Å. The pairs that O bridges at over 140° are Fe–O–Fe at 3.55 Å (180°), all opposed.", "This is the lowest state found from nine collinear starts. The list's distances and energies, per Fe, are from rougher runs with fewer k-points, on the structure relaxed from parallel spins. With the two compared states relaxed and with the full k-points, this state lies 167 meV per Fe below parallel spins. The list leaves out further states, from −8.6 up.", "In its magnetic order, a distortion shifts atoms by up to 0.01 Å, which is averaged out in the structure that is given."]}}